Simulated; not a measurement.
{"formula": "Y3TiAl8", "space_group": "R3m", "property": "Bader charges", "method": {"name": "r²SCAN, with Bader's analysis of the density", "program": "our DFT code", "known_error": "In our tests on over 100 crystals, our DFT code's and VASP's mean charges of an element differed by 0.01 e in the median, and by about 0.3 e at most, in perchlorates, where our DFT code's match a calculation with all the electrons."}, "notes": ["A Bader charge is not an oxidation state: in a salt it's usually smaller, and in an alloy it also counts how the atoms share the space.", "Our own script averages the atoms' charges, and gives any maximum of the density on a bond between two like atoms of a non-metal or metalloid to those atoms.", "Electrons between the atoms, as in an electride, count as an atom's unless the density has a maximum there.", "The remaining notes are on the crystal's structure and ground state.", "r²SCAN can give a metal moments that are too large, or that the real one lacks, and can choose the wrong order."], "structure": {"cell": {"a": 5.452, "c": 26.808}, "sites": [["Y", "3a", 0, 0, 0], ["Y", "3a", 0, 0, 0.1264], ["Y", "3a", 0, 0, 0.5041], ["Ti", "3a", 0, 0, 0.6263], ["Al", "3a", 0, 0, 0.3138], ["Al", "3a", 0, 0, 0.8143], ["Al", "9b", 0.1665, 0.8335, 0.8993], ["Al", "9b", 0.1675, 0.8325, 0.3955]], "relaxed_in": "r²SCAN", "starting_structure": "a calculated one from the Alexandria database"}, "values": {"mean_charges_e": {"Y": 1.38, "Ti": 0.87, "Al": -0.63}, "mean_basin_volumes_Å3": {"Y": 16.6, "Ti": 15.8, "Al": 20.6}}, "ground_state": {"method": "r²SCAN", "program": "our DFT code", "energy_above_hull_meV_per_atom": 54, "magnetic_order": "antiferromagnetic"}, "run_times": {"this_property": ["Our DFT code, r²SCAN single point with Bader charges (24 atoms, 256 k-points, spin-polarised): 2.1 min on 16 vCPUs (AMD EPYC)."]}}